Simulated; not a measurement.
{"formula": "KCO2N5", "space_group": "P2_1/c", "property": "large polarons", "method": {"name": "r²SCAN, by Fröhlich's model and Feynman's solution of it, from the band masses, the Born charges and the vibrations at Γ", "program": "dft", "known_error": "In our tests on six simple semiconductors and halides, the electrons' coupling lay within 20% of the value that follows from measurements in five (listed by Devreese, arXiv:cond-mat/0004497) and was half of it in CuCl (whose measured phonon we took from memory), and holes, edges of d or f bands and compounds of Pb, Bi or Po weren't tested."}, "notes": ["Masses are in electron masses, at the polar phonons' energy from each band edge, and α is the Fröhlich coupling. The model leaves out short-range forces, which can trap a carrier whatever its α.", "Here k is in the reciprocal vectors of the cell that is given.", "The remaining notes are on the crystal's structure and ground state.", "The gap in r²SCAN is typically 20 to 30% too narrow, by our tests."], "caution": "Some of these results are doubtful; see the notes after them.", "values": {"electron_frohlich_coupling": 17.4, "electron_polaron_binding_meV": null, "electron_polaron_mass_m_e": null, "hole_frohlich_coupling": 12.9, "hole_polaron_binding_meV": null, "hole_polaron_mass_m_e": null, "mean_longitudinal_polar_phonon_meV": 22}, "structure": {"cell": {"a": 4.799, "b": 13.284, "c": 7.979, "beta": 96.53}, "sites": [["K", "4e", 0.159, 0.1351, 0.258], ["C", "4e", 0.4502, 0.6208, 0.7862], ["O", "4e", 0.2216, 0.1338, 0.8972], ["O", "4e", 0.3549, 0.5155, 0.3287], ["N", "4e", 0.1412, 0.6355, 0.948], ["N", "4e", 0.237, 0.7272, 0.9149], ["N", "4e", 0.2749, 0.5668, 0.8679], ["N", "4e", 0.3633, 0.0771, 0.8201], ["N", "4e", 0.4332, 0.7194, 0.8122]], "relaxed_in": "r²SCAN", "starting_structure": "a measured one from the Crystallography Open Database"}, "ground_state": {"method": "r²SCAN", "program": "dft", "energy_above_hull_meV_per_atom": 636, "magnetic_order": "none"}, "notes_on_the_results": {"notes": ["ε∞ is 2.48 and ε₀ is 4.41, and 1/ε∞ − 1/ε₀, as a mean over directions, is 0.181. The longitudinal polar modes that screen most lie between 11 and 86 meV. One mean stands for them only roughly.", "Electrons, at the zone-boundary point k = (0.5, 0, −0.5): the conductivity mass is 8.6, and α uses ⟨√m⟩² = 12, over 2 bands. Summed over the polar modes, α is 17.38, and with a mean phonon of 21 meV the length √(ħ/2mω) is 3.9 Å. The polaron is bound by 739 meV, and its mass is 51000. With the band's anisotropy, the coupling is taken to add to the polaron's mass as α = 23.90 would in a round band. The bands' mixing, which is left out, would make the polaron heavier. By direction and band, the masses run from about 3.7 to 130 or more, so one mass stands for them only roughly. The polaron's binding and mass count as no value, since so strongly coupled a carrier may well trap itself and hop, which a large polaron's model doesn't describe.", "Holes, at a point near k = (0.29, 0, 0.4): the conductivity mass is 6.0, and α uses ⟨√m⟩² = 6.4. Summed over the polar modes, α is 12.94, and with a mean phonon of 21 meV the length √(ħ/2mω) is 5.3 Å. The polaron is bound by 440 meV, and its mass is 2800. By direction and band, the masses run from about 4.2 to 13 or more, so one mass stands for them only roughly. The polaron's binding and mass count as no value, since so strongly coupled a carrier may well trap itself and hop, which a large polaron's model doesn't describe.", "The lowest vibration at Γ, at 28 cm⁻¹, is too near zero to tell whether the crystal would distort."]}, "run_times": {"this_property": ["r²SCAN DFPT Γ-point phonons, permittivity and Born charges with their ground state (36 atoms, 20 k-points, further k-points of its own for the field's response): 95 s on 16 vCPUs (AMD EPYC).", "r²SCAN single point with band energies, 2 runs (36 atoms, 20 k-points): 20 s (bands at 105 k-points) and 54 s (bands at 197 k-points) on 16 vCPUs.", "r²SCAN single point with band energies (36 atoms, 20 k-points, bands at 1 k-point): 27 s on 4 vCPUs (Intel Xeon).", "Together these used 47 vCPU-minutes."]}}